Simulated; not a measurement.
{"formula": "TlVSbI6", "space_group": "P312", "property": "band gap", "method": {"name": "HSE06, without phonons or spin–orbit coupling, but for the values that name the coupling", "program": "dft", "known_error": "In our tests on 44 magnetic insulators of 3d metals, HSE06 missed the measured gap, mostly an edge of absorption, by 0.7 eV on average, and was usually too wide."}, "notes": ["Whether the gap is direct is judged in the zone of the magnetic cell, which is twice as large as the crystal's primitive cell and folds its bands.", "HSE06 can hold up moments and open a false gap in a compound that is really a metal, as many with one d electron or a mixed valence are.", "That is with the moments along c, and is only an estimate, since a magnet's band edges may be other states in the two methods.", "The remaining notes are on the crystal's structure and ground state.", "r²SCAN+U+rVV10 can choose the wrong magnetic order, or give one to a crystal that really has none."], "caution": "The crystal's structure or ground state is in some doubt; see the notes after the results.", "values": {"band_gap_eV": 2.43, "gap_type": "indirect", "least_direct_gap_eV": 2.55, "band_gap_with_spin_orbit_eV": 2.19, "sizes_of_the_largest_moments_within_atomic_spheres_μB": {"V": 2.69}}, "structure": {"cell": {"a": 7.562, "c": 7.386}, "sites": [["Tl", "1a", 0, 0, 0], ["V", "1d", "1/3", "2/3", 0.5], ["Sb", "1f", "2/3", "1/3", 0.5], ["I", "6l", 0.0159, 0.374, 0.7301]], "relaxed_in": "r²SCAN+U+rVV10 (U = 1 eV on V)", "starting_structure": "a calculated one from the Alexandria database"}, "ground_state": {"method": "r²SCAN+U+rVV10", "program": "dft", "energy_above_hull_meV_per_atom": 48, "band_gap_eV": 1.99, "band_gap_with_spin_orbit_eV": 1.75, "magnetic_order": "antiferromagnetic"}, "notes_on_the_results": {"notes": ["The gap with spin–orbit coupling is HSE06's, less the 0.24 eV that the coupling takes from the gap in r²SCAN+U+rVV10 on this structure.", "The remaining notes are on the crystal's structure and ground state.", "The spins lie 7.4 Å or more apart and hardly couple, so they would be paramagnetic at all but the lowest temperatures.", "The ground state's band edges weren't searched for again with spin–orbit coupling, so its gap with that may be too wide."]}, "run_times": {"this_property": ["HSE06 single point with band energies (18 atoms, 12 k-points, bands at 5 k-points, spin-polarised): 2.6 min on 32 vCPUs (Intel Xeon).", "PBEsol+U single point (18 atoms, 4 k-points, spin-polarised): 21 s on 4 vCPUs (Intel Xeon).", "HSE06 single point (18 atoms, 12 k-points, spin-polarised): 39 s on 32 vCPUs (Intel Xeon).", "Together these used 1.7 vCPU-hours."]}}